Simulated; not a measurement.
{"formula": "MnAl2O4", "space_group": "Fd-3m", "property": "band gap", "method": {"name": "HSE06, without phonons or spin–orbit coupling", "program": "dft", "known_error": "We have no test on such salts of divalent manganese, and in our tests on ten ionic halides without moments, to which it gave 4 to 6 eV, HSE06 was 1.1 to 2.6 eV narrower than the measured band gap."}, "notes": ["Excitations within a partly filled d shell can absorb light far below this gap.", "The remaining notes are on the crystal's structure and ground state.", "r²SCAN+U can choose the wrong magnetic order, or give one to a crystal that really has none."], "values": {"band_gap_eV": 4.59, "gap_type": "direct", "valence_top_at": "Γ", "conduction_bottom_at": "Γ", "least_direct_gap_eV": 4.59, "sizes_of_the_largest_moments_within_atomic_spheres_μB": {"Mn": 4.02}}, "measured": ["Measured: ordered moment 3.7 μB (spinel, for Mn, neutron diffraction).", "Measured: ordered moment 3.91 μB (cubic, for Mn, 4.2 K)."], "structure": {"origin_choice": 2, "cell": {"a": 8.209}, "sites": [["Mn", "8a", 0.125, 0.125, 0.125], ["Al", "16d", 0.5, 0.5, 0.5], ["O", "32e", 0.2665, 0.2665, 0.2665]], "relaxed_in": "r²SCAN+U (U = 1.7 eV on Mn)", "starting_structure": "a calculated one from the Materials Project"}, "ground_state": {"method": "r²SCAN+U", "program": "dft", "energy_above_hull_meV_per_atom": 0, "band_gap_eV": 3.69, "magnetic_order": "antiferromagnetic"}, "run_times": {"this_property": ["HSE06 single point (14 atoms, 4×4×4 k-mesh, spin-polarised): 18 s on 16 vCPUs (AMD EPYC)."]}}